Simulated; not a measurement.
{"formula": "Cs3RbBr4", "space_group": "Cmmm", "property": "band gap", "method": {"name": "HSE06, without phonons or spin–orbit coupling, but for the values that name the coupling", "program": "dft"}, "notes": ["The change that spin–orbit coupling makes to the gap is from HSE06 made self-consistent with it."], "structure": {"cell": {"a": 10.101, "b": 14.266, "c": 5.037}, "sites": [["Cs", "2a", 0, 0, 0], ["Cs", "4f", 0.25, 0.25, 0.5], ["Rb", "2b", 0.5, 0, 0], ["Br", "4h", 0.2604, 0, 0.5], ["Br", "4i", 0, 0.2555, 0]], "relaxed_in": "r²SCAN+rVV10", "starting_structure": "a calculated one from the Alexandria database"}, "values": {"band_gap_eV": 5.51, "gap_type": "direct", "valence_top_at": "Γ", "conduction_bottom_at": "Γ", "least_direct_gap_eV": 5.51, "band_gap_with_spin_orbit_eV": 5.33, "least_direct_gap_with_spin_orbit_eV": 5.33}, "ground_state": {"method": "r²SCAN+rVV10", "program": "dft", "energy_above_hull_meV_per_atom": 37, "band_gap_eV": 4.82, "magnetic_order": "none"}, "notes_on_the_results": {"on_the_method": {"known_error": "In our tests on ten ionic halides to which it gave 4 to 6 eV, HSE06 was 1.1 to 2.6 eV narrower than the measured band gap."}}, "run_times": {"this_property": ["HSE06 single point (8 atoms, 16 k-points): 7 s on 16 vCPUs (AMD EPYC).", "r²SCAN+SOC single point with band energies (8 atoms, 16 k-points, with a search for the band edges over many further k-points): 6 s on 16 vCPUs (Intel Xeon).", "HSE06 single point with band energies (8 atoms, 12 k-points, bands at 3 k-points): 8 s on 16 vCPUs (AMD EPYC).", "HSE06+SOC single point (8 atoms, 12 k-points): 20 s on 16 vCPUs (Intel Xeon).", "r²SCAN single point, 2 runs (8 atoms): 5 s (32 k-points) and 14 s (120 k-points) on 4 vCPUs (Intel Xeon).", "r²SCAN single point with band energies, 2 runs (8 atoms, 32 k-points): 5 s (bands at 8 k-points) and 11 s (bands at 33 k-points) on 4 vCPUs (Intel Xeon).", "Together these used 13 vCPU-minutes."]}}